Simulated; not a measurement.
{"formula": "CoRuF6", "space_group": "P1", "property": "magnetic ground state among collinear orders", "method": {"name": "r²SCAN+U (U = 2.3 eV on Co)", "program": "dft", "known_error": "On oxides and halides with a U in our tests, it told rightly whether a magnet has a net moment or is an antiferromagnet in 158 of 184, missed measured ordered moments by 0.3 μB on average, and gave an order to 10 of 11 that really have none. Its competing phases and elements may have used any of our builds. Put on one zero, their energies agreed within 0.13 meV per atom in nine of ten, but about one magnetic run in fifty ended in another state."}, "notes": ["The moments are spins alone, and a site's is that within a sphere whose radius is about 0.4 of its atom's shortest bond. That holds only a third to three quarters of a 4d or 5d ion's spin.", "A label such as F2 counts that element's sites, in the structure's order.", "The crystal's structure is within 0.1 Å of space group P312.", "With a U, an order of the d orbitals can distort a crystal far more than it really does."], "caution": "Some of these results are doubtful; see the notes after them.", "structure": {"cell": {"a": 4.699, "b": 4.843, "c": 4.854, "alpha": 60.75, "beta": 89.93, "gamma": 89.73}, "sites": [["Co", "1a", 0, 0, 0], ["Ru", "1a", 0.4993, 0.3308, 0.3415], ["F", "1a", 0.2523, 0.3325, 0.6611], ["F", "1a", 0.2554, 0.6562, 0.0231], ["F", "1a", 0.2595, 0.0184, 0.3361], ["F", "1a", 0.7422, 0.3229, 0.0209], ["F", "1a", 0.7423, 0.646, 0.3339], ["F", "1a", 0.7465, 0.01, 0.6603]], "relaxed_in": "r²SCAN+U (U = 2.3 eV on Co)", "starting_structure": "a calculated one from the Alexandria database"}, "values": {"magnetic_order": "antiferromagnetic", "kind_of_order_is_decided_in_this_method": true, "net_moment_μB_per_formula_unit": 0.0, "site_moments_μB": {"Co": [2.63, -2.63], "Ru": [1.16, -1.16], "F2": [0.06, -0.06], "F3": [0.07, -0.07], "F6": [0.06, -0.06], "F5": [0.08, -0.08], "F4": [0.06, -0.06]}, "list_of_orders": [{"order": "spins opposed in none of the Co–Ru pairs at 3.64 Å, half at 3.67 Å, all at 3.69 Å, half of the Co–Co pairs at 4.86 Å and all at 4.89 Å", "energy_meV_per_magnetic_atom": -3.0}, {"order": "spins opposed in none of the Co–Ru pairs at 3.64 Å, all at 3.67 Å, none at 3.69 Å, all of the Co–Co pairs at 4.86 Å and none at 4.89 Å", "energy_meV_per_magnetic_atom": -2.4}, {"order": "parallel spins", "energy_meV_per_magnetic_atom": 0}, {"order": "the ground state's order (spins opposed in half of the Co–Ru pairs at 3.64 Å, half at 3.67 Å, half at 3.69 Å, all of the Co–Co pairs at 4.86 Å and none at 4.89 Å)", "energy_meV_per_magnetic_atom": 0.9}, {"order": "Co opposed to Ru (spins opposed in all of the Co–Ru pairs at 3.64 Å, all at 3.67 Å, all at 3.69 Å, none of the Co–Co pairs at 4.86 Å and none at 4.89 Å)", "energy_meV_per_magnetic_atom": 6.9}]}, "ground_state": {"method": "r²SCAN+U", "program": "dft", "energy_above_hull_meV_per_atom": 8}, "notes_on_the_results": {"notes": ["By their coarse meshes of k-points, the list's energies can be several meV off.", "The crystal's relaxation began in space group P312 with 8 atoms in the primitive cell, and didn't keep that symmetry.", "The crystal lies 8 meV per atom above another structure of this formula, one from OQMD in space group P-1.", "Spins are opposed in 2/5 of the Co–Ru pairs at 3.66 Å and in all at 3.69 Å. The spins form alternating (110) layers, 3.1 Å apart.", "This is the lowest state found from 12 collinear starts. The list's distances and energies, per Co or Ru atom, are from rougher runs with fewer k-points, on the structure relaxed from parallel spins. With the two compared states relaxed and with the full k-points, this state lies 7.8 meV per Co or Ru atom below parallel spins. The order that is lowest in the list ends 0.3 meV per Co or Ru atom above this one. The list leaves out further states, from +1.5 up.", "The electrons with a U may settle in several states, and this is the lowest that a search found in this cell. The orbitals with a U have less symmetry than the starting structure, and the atoms were free to follow. A run that starts from free atoms' orbitals, with high parallel spins, ends instead in a metal. That lies 122 meV per atom above the lowest state that a search of the orbitals finds, with both on a starting guess that a learned potential had relaxed and DFT hadn't.", "The crystal has moments on Ru, which has no U, and in our tests on such compounds the gap in r²SCAN+U was typically a third of HSE06's.", "The ground state leaves out spin–orbit coupling, which is strong on Ru, and can change or remove the moments, and with them the order and any gap."]}}